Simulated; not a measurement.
{"formula": "Cs2I4O11", "space_group": "P2_1/c", "property": "point defect", "of": {"defect": "F on O's site", "site": ["O", "4e", 0.3975, 0.0349, 0.6078]}, "method": {"name": "DD-RSH-CAM supercell at one k-point, with the atoms held where r²SCAN left them after a search in PBEsol, and corrected for its size", "program": "VASP 6.6.1, with our DFT code for the band gap and the permittivities, and pydefect 0.10.1 for the correction", "known_error": "Seventeen donors' levels were 0.19 eV from measured ones on average, but the six deeper than 0.1 eV were 0.4 off and the worst 1.7."}, "notes": ["Only the nearest neighbours are listed, so longer bonds may be left out.", "In our tests on nine oxides of Zn, Cd or main-group metals, DD-RSH-CAM's gap was always wider than the measured one, by 0.7 eV on average. So this gap may be too wide, and levels may lie nearer one edge or both than is given.", "The remaining notes are on the crystal's structure and ground state.", "The gap in r²SCAN is typically 20 to 30% too narrow, by our tests."], "caution": "Some of these results are doubtful; see the notes after them.", "values": {"host_band_gap_eV": 5.87, "stable_charges": null, "transition_levels": [{"charges": "+1/-1", "above_valence_band_eV": null, "below_conduction_band_eV": null}]}, "structure": {"cell": {"a": 12.818, "b": 7.474, "c": 16.241, "beta": 121.85}, "sites": [["Cs", "4e", 0.1247, 0.2459, 0.0606], ["Cs", "4e", 0.37, 0.2474, 0.4288], ["I", "4e", 0.009, 0.5166, 0.2343], ["I", "4e", 0.2324, 0.7207, 0.731], ["I", "4e", 0.27, 0.7232, 0.4953], ["I", "4e", 0.4929, 0.037, 0.738], ["O", "4e", 0.0613, 0.7455, 0.7202], ["O", "4e", 0.0776, 0.5317, 0.8936], ["O", "4e", 0.1074, 0.1147, 0.2501], ["O", "4e", 0.1583, 0.6781, 0.6033], ["O", "4e", 0.1635, 0.548, 0.4208], ["O", "4e", 0.2371, 0.5387, 0.2347], ["O", "4e", 0.3286, 0.7066, 0.9201], ["O", "4e", 0.3867, 0.1142, 0.2433], ["O", "4e", 0.3975, 0.0349, 0.6078], ["O", "4e", 0.3979, 0.5791, 0.5774], ["O", "4e", 0.4109, 0.7452, 0.7521]], "relaxed_in": "r²SCAN", "starting_structure": "a measured one from the Crystallography Open Database"}, "ground_state": {"method": "r²SCAN", "program": "our DFT code", "energy_above_hull_meV_per_atom": 0, "magnetic_order": "none"}, "notes_on_the_results": {"notes": ["Charges from +1 to −1 were calculated, in a supercell of 136 atoms whose images lie 14.8 Å apart. There, at one mean-value k-point, away from Γ, VASP relaxed 13 defect structures with PBEsol, and then, with r²SCAN, the best at each charge that the defect held. A relaxation stops, often at its first step in the second functional, once it is predicted to gain under 4 meV more in the first or 8 meV in the second, and that gain is counted. One that runs out of steps may have up to 50 meV left. The size correction (after Kumagai and Oba) uses a static permittivity of 9 to 34 by axis. Of three sites it is on the one that is lowest at a charge of +1, by 0.02 and 0.70 eV in PBEsol. Its other charges were started only there, and on another site its levels may differ. Of the eleven sites that O has, only three were calculated.", "VASP then ran DD-RSH-CAM on three of the defect's structures and on the perfect cell, with the atoms held. Those are the states that were stable in r²SCAN or might become so, and the hybrid hasn't tested any other charge. The valence-band top is the perfect cell's highest level, moved by r²SCAN's step from its k-point to the true top, and the gap of 5.9 eV is DD-RSH-CAM's by our DFT code. These values leave out spin–orbit coupling, which narrows the ground state's gap by 0.07 eV. DD-RSH-CAM's share of exact exchange falls from 100% at short range to 29% at long range, which is the inverse of the crystal's electronic permittivity, and is half way between at 0.4 Å.", "The study in r²SCAN has these doubts. At a charge of −1, but for the move of the conduction-band bottom to HSE06's, electrons are bound hardly more deeply than in the perfect crystal, if at all, and may lie on the host. So that charge isn't counted. Whether a charge more negative than +1 is stable isn't known, since that turns on an energy that this method can't give. The hybrid ran only on its structures, so a level beside a charge of −1 isn't settled here either.", "As the Fermi level rises through the gap, the defect's charge seems to go from +1 to −1. (+1/−1) isn't settled, and came out 3.72 eV above the valence-band top and 2.14 eV below the conduction-band bottom. It takes more than one electron at once (negative U), and there the charge 0 lies 0.36 eV higher.", "Counting from the valence-band top, the study from r²SCAN's energies, in HSE06's gap of 4.3 eV, has (+1/−1) at 2.76 eV. That puts (+1/−1) 1.57 eV below HSE06's conduction-band bottom. Not all of that study's levels are settled.", "At a charge of +1, it has 1 I at 2.04 Å, where O had 1 I at 1.80 Å. At a charge of −1, it has 1 I at 2.10 Å, where O had 1 I at 1.80 Å, and lies 0.3 Å off the site, and one O atom has moved 0.9 Å off its site.", "At a charge of 0, DD-RSH-CAM leaves a force of 2.4 eV/Å, net of any in the perfect cell, on an atom of a localised state that misses being stable by 0.36 eV, so that state might gain up to some tenths of an eV by relaxing."]}, "run_times": {"this_property": ["Our DFT code, r²SCAN DFPT permittivity and Born charges with their ground state (68 atoms, 12 k-points, further k-points of its own for the field's response): 3.5 min on 16 vCPUs (Intel Xeon).", "Our DFT code, RPA@r²SCAN dielectric matrix at one q-point with its ground state (68 atoms, 2 k-points, 5,513 empty bands, 100 eV screening cutoff): 31 min on 16 vCPUs (Intel Xeon).", "Our DFT code, DD-RSH-CAM single point (68 atoms, 4 k-points): 13 min on 32 vCPUs (Intel Xeon).", "Our DFT code, DD-RSH-CAM's screened stand-in single point with band energies (68 atoms, 4 k-points, bands at 2 k-points): 12 min on 32 vCPUs (Intel Xeon).", "Our DFT code, r²SCAN single point (68 atoms, 12 k-points): 31 s on 16 vCPUs (Intel Xeon).", "Our DFT code, HSE06 single point with band energies (68 atoms, 4 k-points, bands at 2 k-points): 6.9 min on 32 vCPUs (Intel Xeon).", "Our DFT code, r²SCAN single point with band energies (68 atoms, 16 k-points, bands at 4 k-points): 35 s on 16 vCPUs (Intel Xeon).", "Our DFT code, r²SCAN DFPT Γ-point phonons, permittivity and Born charges with their ground state (68 atoms, 12 k-points, further k-points of its own for the field's response): 17 min on 16 vCPUs (Intel Xeon).", "pydefect, finite-size charge corrections, 14 runs: 2 to 3 s each on 4 vCPUs (AMD EPYC), summing to 36 s.", "Its runs, timed or not, include those on the perfect crystal, and the semilocal search for the defect's structures."]}}